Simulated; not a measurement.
{"formula": "LaFeNi2", "space_group": "P6_3/mmc", "property": "optical response and colour of a metal", "method": {"name": "r²SCAN", "program": "dft", "known_error": "In our tests on 21 metals, its reflectance near 633 nm missed the measured one by 4 percentage points in the median, but by 19 to 28 in copper, TiN and AuAl₂, and in an earlier test by 38 in VN."}, "notes": ["The spectrum is that of independent particles, without local fields or spin–orbit coupling. The free electrons' damping isn't calculated, but taken as 0.1 eV. The transitions between bands are smeared by 0.1 eV, and their lifetimes, which would smooth peaks and dips, are left out.", "A reflectance is a flat surface's at normal incidence, and the colour is that of its mirror reflection in daylight. They and ε are means over polarisations. The film is free-standing and has that mean ε, and the sunlight is AM1.5G. The sphere is far smaller than the wavelength, and a value for a range is a mean over photon energy. The dip is the lowest clear local minimum from 390 to 750 nm, and its place is only rough.", "These are the figures of the magnetic order that is given, and can change much with that order. The plasma energy and colour can be far off if the moments are false. r²SCAN misplaces the f levels of La, so the transitions from or to them are unreliable.", "The lowest plasmon is taken as the first energy at which ε₁ rises through zero with an ε₂ under 2, or under 5 if that zero is sharp. The strongest peak of energy loss can lie far higher. Over 8 eV ε₁ often grazes zero, so the plasmon can be many eV wide, and another zero could have counted. Its energy hasn't been tested against measurement.", "The remaining notes are on the crystal's structure and ground state.", "r²SCAN puts the magnetic metals Cr, Fe and Co too low in energy beside many of their compounds, so one that has been made can seem unstable, most of all where that element is among its competing phases.", "r²SCAN can give a metal moments that are too large, or that the real one lacks, and can choose the wrong order."], "structure": {"cell": {"a": 4.11, "c": 9.78}, "sites": [["La", "2c", "1/3", "2/3", 0.25], ["Fe", "2a", 0, 0, 0], ["Ni", "4f", "1/3", "2/3", 0.5387]], "relaxed_in": "r²SCAN", "starting_structure": "a calculated one from the Alexandria database"}, "values": {"unscreened_plasma_energy_of_free_electrons_eV": 2.49, "least_unscreened_plasma_energy_over_polarisations_eV": 1.37, "polarisation_of_plasmon_and_onset": "across c", "lowest_plasmon_eV": 8.77, "interband_onset_eV": null, "reflectance_percent": {"450 nm": 53, "550 nm": 58, "633 nm": 53, "650 nm": 52}, "permittivity_at_633_nm": {"ε1": 5.4, "ε2": 23}, "dip_in_reflectance": {"wavelength_nm": 690, "reflectance_percent": 51}, "interband_ε2": {"0.5 eV": 78, "0.75 eV": 47, "1 eV": 31, "1.25 eV": 25, "1.5 eV": 23, "2 eV": 23, "3 eV": 15, "5 eV": 5.8}, "colour_CIELAB": {"L*": 80, "a*": -4, "b*": 3, "C*": 5}, "sunlight_absorbed_by_an_opaque_piece_percent": 42, "daylight_through_a_10_nm_film_percent": 20, "width_of_hyperbolic_range_eV": 0.0, "absorption_of_a_small_sphere_in_water_um2_per_um3": {"400 to 700 nm": 14, "700 to 1350 nm": 5.2}, "mean_interband_ε2_from_800_to_2500_nm": 38}, "ground_state": {"method": "r²SCAN", "program": "dft", "energy_above_hull_meV_per_atom": 43, "magnetic_order": "antiferromagnetic"}, "notes_on_the_results": {"notes": ["The free electrons' plasma energy is 2.49 eV (2.9 across c and 1.4 along c). The plasmon is given for light polarised across c, where the crystal conducts best. That polarisation's ε₁ first rises through zero at 1.73 eV, but with an ε₂ of 19 that is too damped to count as a plasmon. The lowest zero that is sharp, or has little loss, is the plasmon at 8.77 eV.", "For light polarised across c, the ε₂ of the transitions between bands is already over 1 at 0.3 eV, the lowest energy that is looked at, so no onset is given. A clear window, in which it stays under 1 just above the plasmon, is looked for only where the plasmon lies under 5 eV.", "The absorption of a small sphere of it in water has no strong, clear peak between 0.5 and 5 eV, but rises to 93 μm² per μm³ by 5 eV. The sphere's plasmon needs ε₁ near −3.5 and a small ε₂.", "From 0.3 eV, the lowest energy that is looked at, to 1.73 eV, ε₁ is negative for one polarisation and positive for another, and that is the widest of several such stretches. But to count as hyperbolic it has to be larger in size than ε₂ in both, and no such range is 0.05 eV wide. Within that stretch it comes nearest at 0.88 eV, where ε is −18 + 46i across c and 13 + 19i along c."]}, "run_times": {"this_property": ["r²SCAN single point with independent-particle optics (8 atoms, 720 k-points, 161 bands, k·p interpolation between the k-points, spin-polarised): 2.3 min on 16 vCPUs (Intel Xeon)."]}}